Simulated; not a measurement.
{"formula": "Tl2PbNpS4", "space_group": "P2/m", "property": "Mössbauer parameters", "of": {"nucleus": "237Np"}, "method": {"name": "r²SCAN+rVV10", "program": "dft", "known_error": "In our tests its isomer shifts missed 6 measured ones by 6 mm/s on average, of a range of 92."}, "notes": ["The parameters are for atoms at rest. They are calculated with harder PAW data than usual. Velocities are for the γ ray of 59.54 keV. The coupling is eQVzz, for the ground level's tabulated quadrupole moment Q of +3886 mb (Stone, IAEA, INDC(NDS)-0833, 2021).", "The isomer shift is against NpAl₂, from the density at the nucleus by a straight line that is fitted to the measured shifts of 6 sites. So few sites, of which only one is in a metal, make the known error itself unsure. The one of Np(VI) was missed by 16 mm/s when it was left out of the fit. We haven't compared this nucleus's calculated couplings with measured ones.", "Spin–orbit coupling is left out, which can move the gradients at and beside Tl, Pb and Np. In our tests it moved some heavy elements' by next to nothing, and Bi's in Bi₂Se₃ by over half.", "The gradients are those of the magnetic state, whose order, uneven filling of the orbitals or slight distortion can give a site a gradient or an asymmetry that the structure's symmetry forbids.", "The remaining notes are on the crystal's structure and ground state.", "A partly filled 5f shell has several states in r²SCAN, and a calculation can end in one that is up to 0.1 eV per atom above the lowest, with another gap and another ranking of the magnetic orders.", "The ground state's moments on neptunium are the spins alone, without the orbital moments that spin–orbit coupling brings. The real moments on neptunium, and their order, may be quite different, or they may vanish.", "r²SCAN puts the filled 5f levels of neptunium too high and the empty ones too low, so the real gap may be much wider than r²SCAN's.", "r²SCAN+rVV10 can choose the wrong magnetic order, or give one to a crystal that really has none."], "values": {"sites": {"Np": {"isomer_shift_mm_per_s": -2, "quadrupole_coupling_mm_per_s": null}}}, "structure": {"cell": {"a": 7.217, "b": 4.11, "c": 7.683, "beta": 107.52}, "sites": [["Tl", "1a", 0, 0, 0], ["Tl", "1e", 0.5, 0.5, 0], ["Pb", "1f", 0, 0.5, 0.5], ["Np", "1g", 0.5, 0, 0.5], ["S", "2m", 0.2649, 0, 0.7081], ["S", "2n", 0.2851, 0.5, 0.297]], "relaxed_in": "r²SCAN+rVV10", "starting_structure": "a calculated one from the Alexandria database"}, "ground_state": {"method": "r²SCAN+rVV10", "program": "dft", "energy_above_hull_meV_per_atom": 9, "magnetic_order": "antiferromagnetic"}, "notes_on_the_results": {"notes": ["At Np the calculation gives a quadrupole coupling eQVzz of +21.99 mm/s, from Vzz = +11.2 at 82° to its shortest bond (to S) and η = 0.23, with Vzz in 10²¹ V/m².", "No quadrupole coupling is given as a value, since the f shell may be partly filled, and this calculation can't be relied on for which of its orbitals are filled.", "No hyperfine field is given, since at Np it usually comes mostly from the 5f electrons' orbital moment, which needs spin–orbit coupling."]}, "run_times": {"this_property": ["r²SCAN+rVV10 single point with electric field gradients (16 atoms, 100 k-points, spin-polarised, 800 eV cutoff): 5.8 min on 16 vCPUs (Intel Xeon)."]}}